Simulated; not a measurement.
{"formula": "Y2CBr2", "space_group": "R-3m", "property": "electronic permittivity and Born charges", "method": {"name": "HSE06 perturbation theory, with the ions held, on the structure from r²SCAN+rVV10", "program": "dft", "known_error": "In our tests of HSE06 on 19 crystals without moments, the electronic permittivity was typically 2% from the measured one, and at worst 35% too low."}, "notes": ["The indices and the reflectance, at normal incidence, hold well below the gap and above the vibrations, and the polarisability is by Clausius and Mossotti's relation. A single permittivity is a mean over directions, and the single index and the reflectance follow from the mean electronic permittivity. The principal indices are listed lowest first, and the birefringence is their spread.", "Tensors have x along a and y in the plane of a and b, and a Born tensor is that of the atom at its site's listed position, with a row for each direction of the field.", "The structure's stability wasn't tested in HSE06.", "The remaining notes are on the crystal's structure and ground state.", "The gap in r²SCAN+rVV10 is typically 20 to 30% too narrow, by our tests."], "caution": "Some of these results are doubtful; see the notes after them.", "structure": {"cell": {"a": 3.75, "c": 29.093}, "sites": [["Y", "6c", 0, 0, 0.3791], ["C", "3a", 0, 0, 0], ["Br", "6c", 0, 0, 0.2216]], "relaxed_in": "r²SCAN+rVV10", "starting_structure": "a calculated one from the Materials Cloud three-dimensional crystals database, as copied in the data set Massive Atomic Diversity"}, "values": {"electronic_permittivity": 6.18, "refractive_index": 2.49, "principal_refractive_indices": [2.103, 2.657, 2.657], "birefringence": 0.554, "reflectance_below_the_gap": 0.182, "electronic_polarisability_Å3_per_formula_unit": 17.9, "electronic_permittivity_tensor": [[7.06, 0, 0], [0, 7.06, 0], [0, 0, 4.42]], "born_charges_e": [{"site": "Y", "mean": 3.42, "tensor": [[4.12, 0, 0], [0, 4.12, 0], [0, 0, 2.04]]}, {"site": "C", "mean": -4.24, "tensor": [[-5.36, 0, 0], [0, -5.36, 0], [0, 0, -2.0]]}, {"site": "Br", "mean": -1.31, "tensor": [[-1.44, 0, 0], [0, -1.44, 0], [0, 0, -1.04]]}]}, "ground_state": {"method": "r²SCAN+rVV10", "program": "dft", "energy_above_hull_meV_per_atom": 0, "magnetic_order": "none"}, "notes_on_the_results": {"notes": ["Where the gap without exact exchange is narrow or closed, as it is here, HSE06's electronic permittivity can be far off."]}, "run_times": {"this_property": ["HSE06 single point (5 atoms, 100 k-points): 7 s on 16 vCPUs (AMD EPYC).", "HSE06 DFPT permittivity and Born charges with their ground state (5 atoms, 100 k-points, further k-points of its own for the field's response): 58 s on 16 vCPUs (AMD EPYC).", "Together these used 17 vCPU-minutes."]}}